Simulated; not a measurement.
{"formula": "Na3DyCl6", "space_group": "P2_1/c", "property": "point defect", "of": {"defect": "Mn on Dy's site"}, "method": {"name": "r²SCAN+rVV10 supercell at one k-point, searched from several starting structures in PBEsol, corrected for its size, and set against HSE06's band edges", "program": "VASP 6.6.1, with our DFT code for the band edges and the permittivity, and pydefect 0.10.1 for the correction", "known_error": "Twenty-nine levels of Ti to Cu, nearly all in tetrahedral semiconductors, were 0.2 eV from measured ones on average, but both in gaps of over 3.5 eV were 0.8 too high; formation energies were 0.5 eV off for Schottky and Frenkel pairs, nearly all in halides, and a like calculation of neutral oxygen vacancies was 0.8 eV off."}, "notes": ["Charges from +4 to −2 were calculated, in a supercell of 60 atoms whose images lie 9.9 Å apart. There, at one mean-value k-point, away from Γ, VASP relaxed 42 defect structures with PBEsol, and then, with r²SCAN+rVV10, the best at each charge that the defect held. A relaxation stops, often at its first step in the second functional, once it is predicted to gain under 4 meV more in the first or 8 meV in the second, and that gain is counted. One that runs out of steps may have up to 50 meV left. The size correction (after Kumagai and Oba) uses a static permittivity taken as 7 to 40 by axis. In our DFT code's perturbation theory with r²SCAN a polar vibration is too near zero in frequency to fix the permittivity, and that vibration is taken as real and very soft.", "Only the nearest neighbours are listed, so longer bonds may be left out.", "The remaining notes are on the crystal's structure and ground state.", "Dy is calculated as trivalent, with its 4f electrons held in the core, so their moment and levels are left out. Its PAW file is pslibrary's, regenerated with an added f projector that was set by agreement with VASP.", "The gap in r²SCAN+rVV10 is usually too narrow, but the 4f levels that are left out, above all Pr's and Tb's, can really lie inside a wide gap, and make the real one narrower still."], "caution": "Some of these results are doubtful; see the notes after them.", "structure": {"cell": {"a": 6.7, "b": 7.226, "c": 11.932, "beta": 122.89}, "sites": [["Na", "2a", 0, 0, 0], ["Na", "4e", 0.2077, 0.0882, 0.7418], ["Dy", "2d", 0.5, 0, 0.5], ["Cl", "4e", 0.1114, 0.1802, 0.4313], ["Cl", "4e", 0.2518, 0.6917, 0.4205], ["Cl", "4e", 0.4052, 0.0625, 0.2576]], "relaxed_in": "r²SCAN+rVV10", "starting_structure": "a measured one from the Crystallography Open Database"}, "values": {"stable_charges": null, "transition_levels": null, "formation_energy_with_fermi_level_at_valence_band_top_eV": null, "formation_energy_with_fermi_level_in_mid_gap_eV": null}, "ground_state": {"method": "r²SCAN+rVV10", "program": "our DFT code", "energy_above_hull_meV_per_atom": 7, "magnetic_order_without_4f_moments": "none"}, "notes_on_the_results": {"notes": ["The band edges are HSE06's, by our DFT code, 6.8 eV apart. Aligned by the mean electrostatic potential, HSE06's valence-band top lies 0.55 eV below r²SCAN+rVV10's, and its conduction-band bottom 0.29 eV above r²SCAN+rVV10's, whose gap is 5.92 eV with the supercell's settings. The 4f electrons of Dy are held in the core, so any band edge, level or trapping that they would bring is left out. Unless it is said below, a deep level stays put while those edges move, so its depth changes by that edge's shift.", "The defect's levels aren't settled, since at a charge of +4 a run didn't finish or didn't settle.", "The study goes on without counting those runs of the defect, so none of the numbers below is settled. That leaves no calculated state at a charge of +4, though one there may be stable. It may lie far lower, so any formation energy below may be far too high, and any charge beyond those that were calculated is a guess. As the Fermi level rises through the gap, the defect's charge goes from +1 to 0, then −1. (+1/0) lies 1.63 eV above the valence-band top and 5.14 eV below the conduction-band bottom. (0/−1) lies 2.33 eV above the valence-band top and 4.44 eV below the conduction-band bottom.", "At a charge of +1, with three unpaired electrons and 95% of the atoms' spin on one Mn, it has 6 Cl at 2.29 Å, where Dy had 6 Cl at 2.61 to 2.64 Å. At a charge of 0, with four unpaired electrons and 94% of the atoms' spin on one Mn, it has 6 Cl at 2.31 to 2.59 Å, where Dy had 6 Cl at 2.61 to 2.64 Å. At a charge of −1, with five unpaired electrons and 97% of the atoms' spin on one Mn, it has 6 Cl at 2.51 to 2.56 Å, where Dy had 6 Cl at 2.61 to 2.64 Å.", "Formation energy, not settled: −0.32 eV with the Fermi level in mid-gap (−0.89 eV at the valence-band top and −3.71 eV at the conduction-band bottom), under the conditions of growth that favour the defect most, with chemical potentials, counted from the elements at 0 K, of −2.64 eV for Mn and −7.27 eV for Dy, in equilibrium with Cl₂ gas at 1000 K and 1 bar, solid DyCl₃ from the Materials Project, solid NaCl from the Materials Project and solid Na₆MnCl₈ from the Materials Project. Where the energy is below zero, the defect would form until it had moved the Fermi level. The competing phases have Dy only as trivalent, so a real phase with another valence could raise the defect's least cost. These energies put the crystal 7 meV per atom above its competing phases of other formulas, which is within the functional's error, so it is taken as level with them, which narrows the chemical potentials' range or fixes them.", "At a charge of 0 the defect can capture an electron from the conduction-band bottom, which frees 4.44 eV. Its luminescence isn't settled, since its levels aren't, so these numbers are only for information. The atoms then move, by 4.6 amu^½ Å in mass-weighted distance, and give 1.36 eV to phonons, so the emission peaks at 3.08 eV. Of that relaxation, 0.47 eV is the correction for the cell's size, mostly for the ions' polarisation beyond it. The motion and its forces are only those within the cell. By the forces that set off that motion, the phonons' mean energy is 32 meV, and so the Huang–Rhys factor is 43. That makes the band 0.49 eV wide at half its height in the cold, and 0.66 eV at 300 K. The two states' parabolas cross 1.7 eV up, which is the classical barrier to capture without light. Any error in HSE06's gap passes into these energies.", "At a charge of +4 at least one starting structure didn't settle, or rearranged the whole cell, and is left out. Where Mn has a partly filled d or f shell, its levels are less sure, since r²SCAN misplaces such a shell."]}, "run_times": {"this_property": ["Our DFT code, r²SCAN single point (20 atoms, 24 k-points): 13 s on 4 vCPUs (Intel Xeon).", "Our DFT code, r²SCAN single point (20 atoms, 90 k-points): 13 s on 16 vCPUs (Intel Xeon).", "Our DFT code, r²SCAN single point with band energies, 2 runs (20 atoms, 24 k-points): 7 s (bands at 51 k-points) and 10 s (bands at 24 k-points) on 16 vCPUs.", "Our DFT code, r²SCAN single point with band energies (20 atoms, 40 k-points, bands at 4 k-points): 23 s on 4 vCPUs (Intel Xeon).", "Our DFT code, HSE06 single point with band energies (20 atoms, 12 k-points, bands at 3 k-points): 85 s on 16 vCPUs (Intel Xeon).", "Our DFT code, r²SCAN DFPT Γ-point phonons, permittivity and Born charges with their ground state (20 atoms, 24 k-points, 96-point k-mesh for the field's response in a reduced basis): 10 min on 16 vCPUs (Intel Xeon).", "pydefect, finite-size charge corrections, 42 runs: 2 to 4 s each on 4 vCPUs, summing to 1.7 min.", "Its runs, timed or not, include those on the perfect crystal, and any on an element, but not those behind its hull of competing phases."]}}